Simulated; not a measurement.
{"formula": "TlSrPuCl6", "space_group": "P-31c", "property": "relaxed structure and formation energy", "method": {"name": "r²SCAN+rVV10", "program": "dft", "known_error": "On compounds of Pa to Cm in our tests, with or without rVV10, it missed over 50 measured formation enthalpies by 0.07 to 0.08 eV per atom and 147 volumes by 2.2% on average."}, "notes": ["A learned potential took the relaxation's first steps, and DFT finished it. No distortion of lower symmetry was looked for, except any that an order of spins or orbitals brings, so the crystal may be unstable against one.", "The values with spin–orbit coupling rest on a further run, with no atom moved and the spins started along c. All the others leave it out. With Pa to Cm we haven't tested the coupling's effect on the formation energy against measurement, and it can differ much between functionals and between programs.", "The hull is built from a list of measured and predicted phases of these elements, in the same method. Most of those were relaxed by a learned potential and then loosely by DFT, which in a few left the potential's cell as it was.", "In our tests the cohesive energies of Th to Cm missed by up to 1 eV per atom.", "Without spin–orbit coupling, which lowers free atoms of Tl, Pb, Bi and Po, the cohesive energy is too high.", "The density takes Pu's mass number as 244.", "Our list of phases has no other structure of this formula, so none was compared.", "A partly filled 5f shell has several states in r²SCAN, and a calculation can end in one that is up to 0.1 eV per atom above the lowest, with another gap and another ranking of the magnetic orders.", "The moments on plutonium are the spins alone, without the orbital moment, which opposes the spin and is usually as large or larger. The real moments on plutonium, and their order, may be quite different, or they may vanish. With five 5f electrons plutonium's real moment is about 1 μB at most, and with six it is zero, so a larger spin here doesn't mean a larger real moment.", "Plutonium has no stable isotope, so this crystal is radioactive.", "With spin–orbit coupling a gap in r²SCAN+rVV10 is usually too narrow, so it needn't be nearer the real one than the gap without.", "r²SCAN+rVV10 can choose the wrong magnetic order, or give one to a crystal that really has none."], "caution": "Some of these results are doubtful; see the notes after them.", "structure": {"cell": {"a": 7.441, "c": 12.489}, "sites": [["Tl", "2b", 0, 0, 0], ["Sr", "2c", "1/3", "2/3", 0.25], ["Pu", "2d", "2/3", "1/3", 0.25], ["Cl", "12i", 0.016, 0.3742, 0.6295]], "relaxed_in": "r²SCAN+rVV10", "before_relaxation": {"source": "a calculated one from the Alexandria database", "space_group": "P-31c", "cell": {"a": 7.496, "c": 13.313}, "sites": [["Tl", "2b", 0, 0, 0], ["Sr", "2c", "1/3", "2/3", 0.25], ["Pu", "2d", "2/3", "1/3", 0.25], ["Cl", "12i", 0.0181, 0.3734, 0.6371]]}}, "values": {"formation_energy_eV_per_atom": -2.295, "energy_above_hull_meV_per_atom": 88, "cohesive_energy_eV_per_atom": 4.06, "band_gap_eV": 1.12, "gap_is_direct": true, "least_direct_gap_eV": 1.12, "density_g_per_cm3": 4.15, "volume_Å3_per_atom": 33.27, "magnetic_order": "ferromagnetic", "kind_of_order_is_decided_in_this_method": false, "net_moment_μB_per_formula_unit": 5.0, "formation_energy_with_spin_orbit_eV_per_atom": -2.262, "band_gap_with_spin_orbit_eV": 0.96, "dimensions_of_bonding": 3, "is_polar": false, "nearest_neighbours_Å": {"Pu–Cl": 2.73, "Sr–Cl": 2.89, "Tl–Cl": 3.17}, "neighbours": {"Tl": "6 Cl at 3.17 Å [TlCl₆ octahedron, angles 84 to 96°]", "Sr": "6 Cl at 2.89 Å [SrCl₆ octahedron, angles 77 to 95°]", "Pu": "6 Cl at 2.73 Å [PuCl₆ octahedron, angles 83 to 93°]", "Cl": "1 Pu at 2.73 Å, 1 Sr at 2.89 Å and 1 Tl at 3.17 Å"}, "lowest_mixture_of_other_formulas": [{"formula": "Tl2PuCl5", "space_group": "Pnma", "share_of_atoms": 0.444, "formation_energy_eV_per_atom": -1.904, "structure_is_from": "Alexandria"}, {"formula": "SrCl2", "space_group": "Pnma", "share_of_atoms": 0.333, "formation_energy_eV_per_atom": -2.932, "structure_is_by_analogy": true}, {"formula": "PuCl3", "space_group": "P6_3/m", "share_of_atoms": 0.222, "formation_energy_eV_per_atom": -2.514, "structure_is_from": "the Materials Project"}], "energy_above_that_mixture_meV_per_atom": 88}, "notes_on_the_results": {"notes": ["Through its 6 Cl, Tl shares corners with 6 Sr and 6 Pu. Through its 6 Cl, Sr shares edges with 3 Pu, and corners with 6 Tl. Through its 6 Cl, Pu shares edges with 3 Sr, and corners with 6 Tl.", "The formation energy is relative to hcp Tl, fcc Sr (ferromagnetic in r²SCAN+rVV10, unlike the real metal; the moments lower that metal by about 8 meV per Sr atom), distorted δ-Pu (not its usual form, antiferromagnetic in r²SCAN+rVV10, unlike the real metal) and Cl₂ molecules.", "The SrCl₂ in the mixture lies 9 meV per atom below a measured form, which is in space group Fm-3m (COD 1541509).", "The magnetic order is undecided, since the lowest states are too close to rank with confidence. The spins lie 7.4 Å or more apart and hardly couple, so they would be paramagnetic at all but the lowest temperatures.", "A distortion to a lower symmetry strains the crystal by up to 0.4% and shifts atoms by up to 0.02 Å, which is averaged out in the structure that is given.", "The band gap is direct, at M. Both edges of the gap belong to the majority spin. The valence bands are as high at L, to within 0.01 eV. r²SCAN puts the filled 5f levels of plutonium too high and the empty ones too low, so the real gap may be much wider than r²SCAN's, as it was by 1.5 to 2 eV in our tests of three dioxides."]}, "run_times": {"relaxation_and_ground_state": ["The learned potential PET-OMat, first guess at the structure, which DFT may not use (18 atoms): 10 s on 4 vCPUs (AMD EPYC).", "r²SCAN+rVV10 single point (18 atoms, 18 k-points, spin-polarised): 2.0 min on 4 vCPUs (Intel Xeon).", "r²SCAN+rVV10 single point, 20 runs (spin-polarised): from 37 s (18 atoms, 48 k-points, light settings) to 3.6 min (18 atoms, 60 k-points) on 16 vCPUs (Intel Xeon), summing to 33 min.", "r²SCAN+rVV10 relaxation, 6 runs (spin-polarised): from 87 s (18 atoms, 75 k-points, 2 steps) to 15 min (36 atoms, 45 k-points, 2 steps) on 16 vCPUs (Intel Xeon), summing to 49 min.", "r²SCAN+rVV10 single point with band energies, 3 runs (18 atoms, spin-polarised): from 73 s (12 k-points, bands at 13 k-points) to 3.1 min (60 k-points, bands at 58 k-points) on 16 vCPUs (Intel Xeon), summing to 7.3 min.", "r²SCAN+rVV10+SOC single point with band energies, 2 runs (18 atoms, 12 k-points): 5.7 min (bands at 13 k-points) and 62 min (with a search for the band edges over many further k-points) on 16 vCPUs (Intel Xeon).", "Together these used 42 vCPU-hours."]}}